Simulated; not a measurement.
{"formula": "VWRh6", "space_group": "P4/mmm", "property": "relaxed structure and formation energy", "method": {"name": "r²SCAN", "program": "dft", "known_error": "On alloys and other crystals with few anions or none in our tests, it missed measured formation enthalpies by 0.05 eV per atom and volumes by 1.5% on average. Its competing phases and elements may have used any of our builds. Put on one zero, their energies agreed within 0.13 meV per atom in nine of ten, but about one magnetic run in fifty ended in another state."}, "notes": ["A learned potential took the relaxation's first steps, and DFT finished it. No distortion of lower symmetry was looked for, except any that an order of spins or orbitals brings, so the crystal may be unstable against one.", "The values with spin–orbit coupling rest on a further run, with no atom moved. All the others leave it out.", "The hull is built from a list of measured and predicted phases of these elements, in the same method. Most of those were relaxed by a learned potential and then loosely by DFT, which in a few left the potential's cell as it was.", "In our tests the cohesive energies of 22 transition metals missed by 0.4 eV per atom on average, and a compound carries its elements' errors in proportion.", "The states at the Fermi level are averaged over about 0.1 eV.", "A label such as Rh1 counts that element's sites, in the structure's order.", "The formation energy is relative to bcc V, bcc W and fcc Rh."], "structure": {"cell": {"a": 5.38, "c": 3.806}, "sites": [["V", "1a", 0, 0, 0], ["W", "1c", 0.5, 0.5, 0], ["Rh", "2f", 0, 0.5, 0], ["Rh", "4k", 0.2487, 0.2487, 0.5]], "relaxed_in": "r²SCAN", "before_relaxation": {"source": "a calculated one from the Alexandria database", "space_group": "P4/mmm", "cell": {"a": 5.428, "c": 3.845}, "sites": [["V", "1a", 0, 0, 0], ["W", "1c", 0.5, 0.5, 0], ["Rh", "2f", 0, 0.5, 0], ["Rh", "4k", 0.2488, 0.2488, 0.5]]}}, "values": {"formation_energy_eV_per_atom": -0.332, "energy_above_hull_meV_per_atom": 24, "cohesive_energy_eV_per_atom": 5.99, "band_gap_eV": 0.0, "states_at_fermi_level_per_eV_per_atom": 0.58, "unenhanced_sommerfeld_coefficient_mJ_per_K2_per_mol_of_atoms": 1.36, "density_g_per_cm3": 12.85, "volume_Å3_per_atom": 13.77, "magnetic_order": "none", "formation_energy_with_spin_orbit_eV_per_atom": -0.327, "band_gap_with_spin_orbit_eV": 0.0, "states_at_fermi_level_with_spin_orbit_per_eV_per_atom": 0.58, "dimensions_of_bonding": 3, "is_polar": false, "nearest_neighbours_Å": {"Rh–Rh": 2.68, "V–Rh": 2.68, "W–Rh": 2.69}, "neighbours": {"V": "12 Rh (8 at 2.68 and 4 at 2.69 Å) [cuboctahedron]", "W": "12 Rh (4 at 2.69 and 8 at 2.70 Å) [cuboctahedron]", "Rh1": "2 V at 2.69 Å, 2 W at 2.69 Å and 8 Rh at 2.69 Å [cuboctahedron]", "Rh2": "8 Rh (2 at 2.68, 4 at 2.69 and 2 at 2.70 Å), 2 V at 2.68 Å and 2 W at 2.70 Å [cuboctahedron]"}, "shortest_distances_of_other_pairs_Å": {"V–W": 3.8, "V–V": 3.81, "W–W": 3.81}, "lowest_mixture_of_other_formulas": [{"formula": "VRh3", "space_group": "P6_3/mmc", "share_of_atoms": 0.5, "formation_energy_eV_per_atom": -0.424, "structure_is_from": "the Materials Project"}, {"formula": "WRh3", "space_group": "P6_3/mmc", "share_of_atoms": 0.5, "formation_energy_eV_per_atom": -0.28, "structure_is_from": "the Materials Project"}], "energy_above_that_mixture_meV_per_atom": 20}, "notes_on_the_results": {"notes": ["The crystal lies 24 meV per atom above another structure of this formula, one from OQMD in space group P-6m2. That structure has a formation energy of −0.356 eV per atom and 13.7 Å³ per atom, and is listed with 8 atoms in its primitive cell. On its own mesh of k-points, that structure's gap is zero in r²SCAN.", "The VRh₃ in the mixture lies 9 meV per atom below a measured form, which is in space group Pm-3m (COD 1523066).", "No lower state came from starting with parallel or opposed spins."]}, "run_times": {"relaxation_and_ground_state": ["The learned potential PET-OMat, first guess at the structure, which DFT may not use (8 atoms): 7 s on 4 vCPUs (Intel Xeon).", "r²SCAN single point, 11 runs: from 7 s (8 atoms, 72 k-points, spin-polarised) to 30 s (16 atoms, 192 k-points, spin-polarised, light settings) on 4 vCPUs (AMD EPYC), summing to 2.6 min.", "r²SCAN single point (16 atoms, 160 k-points, spin-polarised, light settings): 12 s on 16 vCPUs (AMD EPYC).", "r²SCAN relaxation (8 atoms, 350 k-points, 5 steps): 11 s on 4 vCPUs (AMD EPYC).", "r²SCAN relaxation (8 atoms, 784 k-points, 4 steps): 12 s on 16 vCPUs (AMD EPYC).", "r²SCAN single point with band energies (8 atoms, 384 k-points, bands at 198 k-points): 20 s on 4 vCPUs (AMD EPYC).", "r²SCAN single point with density of states (8 atoms, 250 k-points, 2,000-point k-mesh for the density of states): 18 s on 4 vCPUs (AMD EPYC).", "r²SCAN+SOC single point with density of states (8 atoms, 250 k-points, 2,000-point k-mesh for the density of states): 20 s on 16 vCPUs (AMD EPYC).", "Together these used 26 vCPU-minutes."]}}